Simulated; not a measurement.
{"formula": "BP", "crystal": "BP", "space_group": "F-43m", "property": "how much a point defect lowers the lattice thermal conductivity", "of": {"defect": "C on P's site", "site": "4c (0.25, 0.25, 0.25)", "charge": -1, "unpaired_electrons": 0, "guest's_distance_from_that_site_in_r²SCAN_Å": 0.0, "masses_amu": {"C": 12.0, "P": 31.0}, "1e20_per_cm3_as_percent_of_the_atoms": 0.12}, "series": ["Defects on P's site in BP, at a charge of −1, as scatterers of heat", "C on P's site in BP, at each charge, as a scatterer of heat", "C on P's site in different crystals, at a charge of −1, as a scatterer of heat"], "method": {"programs": "VASP 6.6.1 for the forces, phono3py 4.13 for three-phonon scattering and the Boltzmann equation, FourPhonon 1.3 for four-phonon scattering, and our own scripts for the sum over the three lowest branches, isotope scattering (by Tamura's formula), relaxations, force constants and T-matrix", "steps": ["The defect's spin and starting structure were taken from a separate search of ours in VASP, among several structures. By that search's energies in r²SCAN, set against HSE06's band edges, this is its stable charge for Fermi levels from 0.1 to 1.96 eV above the valence-band top, in a gap of 1.96 eV.", "It was relaxed in r²SCAN in supercells of 64 and 216 sites, and from r²SCAN's structure in HSE06 and in PBEsol in 64, each at that method's own lattice constants, in a uniform background charge. Since one k-point can distort a defect in the small supercell, r²SCAN relaxed it there with 4 symmetric ones, and the force that one alone then leaves was taken out of the other two methods' relaxations. Its distances and stretching constants are given for the large supercell in r²SCAN, and for the small one in the other two.", "In each of those, force constants were calculated for the guest and its first neighbours, and for any far-moved or spin-bearing atoms and their neighbours, by moves of ±0.02 Å, with symmetry used for equivalent atoms. In r²SCAN's small supercell that was done for the nearest 17 atoms, out to about the second neighbours, and every method takes the outer ones' part from there. HSE06 and PBEsol take the change from the small supercell to the large one from r²SCAN. Further out, to about 9 Å, the change in the force constants comes from the defect's strain and the pure crystal's third-order constants.", "Each phonon's rate of scattering is the T-matrix's, which holds to all orders for one defect in an endless crystal (after Mingo and others, 2010). It's averaged over the defect's orientations, multiplied by the concentration, and added to the phonon's other rates. A rate that is given for a frequency is a weighted mean over the phonons within about 12% of it, each scaled to it as the fourth power (or within about 20% and as the square, for the pure crystal's). So near a sharp resonance it can be far from the rate at that very frequency. Mass and bonds interfere, so their separate parts don't add up to the whole. A resonance here is a frequency at which one scattering channel's phase shift rises through an odd multiple of π/2, where that channel scatters as strongly as it can. It may be sharp or very broad, and is counted only if the shift goes on by at least 0.1π before it falls back. The shifts are found with the crystal's spectrum smoothed over about 0.2% of its highest frequency, so a resonance that needs a sharper feature of that spectrum, such as a flat band's edge, isn't counted. In 200 tests on coarser grids of frequencies and wavevectors, 96% gave the same result within 3%. In the others the lowest resonance moved by up to 60%, or was found on only one grid.", "The pure crystal was relaxed in each method, at 0 K and with no thermal expansion. HSE06's was relaxed in r²SCAN with the hybrid's change in the forces and stress added, as found in a supercell of 64 atoms.", "Its harmonic force constants come from moving each atom by ±0.02 Å, in r²SCAN in a supercell of 216 atoms. HSE06's and PBEsol's are those, plus the method's own difference from r²SCAN in 64 atoms. Each supercell has one k-point, away from Γ, and a cutoff of 420 eV. The dipoles' long-range part has VASP's Born charges in PBEsol, and the electronic permittivity in r²SCAN from our DFT code.", "Its third- and fourth-order constants were fitted to the forces in small, randomly shaken supercells, in r²SCAN and in PBEsol. HSE06 has no fit of its own. It takes r²SCAN's, with the third order multiplied by 1.04, the ratio of the two methods' cubic forces in one shaken supercell.", "The conductivity is the lattice's alone, with three-phonon, four-phonon and natural isotope scattering, and is a mean over directions unless one is named. Relaxation times were summed over a mesh of 29,791 wavevectors, except in the three lowest branches, which our own script summed over 6,000 distinct ones that crowd towards Γ. There the three- and four-phonon rates are interpolated, with the three-phonon ones near Γ calculated on meshes two and four times as fine. For longer waves than were calculated, both are taken to fall as the square of the frequency. What the full solution of the Boltzmann equation adds to the relaxation times' result was taken from a mesh of 9,261 wavevectors, and the tunnelling between branches was added."], "known_error": "This method missed our pass mark against measurements at 300 K. For 11 impurities that give few free carriers, r²SCAN's added thermal resistivity is typically off by a factor of 1.6, either way, where the mark was 1.5. The worst three are off by 2.5 to 3, and the conductivity itself typically by 22%. Of 21 pairs of their samples that differ clearly, 15 are in the right order. A twelfth impurity gave no result. It's much worse for dopants that give free carriers. For five in Si, 3C-SiC and GaN, the measured added resistivity is typically four times r²SCAN's, and can be far more, probably because the carriers' own scattering is left out. So these values aren't those of a crystal with that many free carriers. The change in the force constants is cut off beyond the nearest atoms, in every method alike. Against r²SCAN's own forces for a frozen sound wave, on ten dopants, that put the bonds' part of the scattering off by about 10% in the middle of the acoustic band, and by a typical factor of 1.5 (2.7 at worst) at the lowest frequencies tested, either way. Against published calculations of 12 defects, r²SCAN's added resistivity is within 40% for nine. For three shallow dopants it's about two to four times smaller than theirs, which we haven't explained."}, "results": {"r²SCAN": {"mean_conductivity_at_300_K_without_free_carriers_W_per_m_K": {"pure": 452, "1e17 per cm³": 451, "1e18 per cm³": 450, "1e19 per cm³": 435, "1e20 per cm³": 346, "1e21 per cm³": 173}, "defects_per_cm3_that_lower_it_by": {"a tenth": 3.1e+19, "half": 4.8e+20}, "with_1e20_defects_per_cm3": {"fall_at_300_K_percent": 23, "added_thermal_resistivity_at_300_K_m_K_per_kW": 0.68, "conductivity_at_300_K_with_part_of_the_scattering_W_per_m_K": {"the change of mass alone": 350, "the change of the bonds alone": 404}, "other_conductivities_W_per_m_K": {"at 200 K": {"pure": 903, "with_defects": 610}, "at 400 K": {"pure": 297, "with_defects": 244}, "at 600 K": {"pure": 177, "with_defects": 156}, "with boundaries that limit free paths to 20 nm, at 300 K": {"pure": 34.1, "with_defects": 30.4}, "with boundaries that limit free paths to 100 nm, at 300 K": {"pure": 105, "with_defects": 83.4}, "with boundaries that limit free paths to 1000 nm, at 300 K": {"pure": 272, "with_defects": 202}}, "below_which_half_of_the_heat_is_carried_by_relaxation_times_at_300_K": {"frequency_THz": {"pure": 5.7}, "free_path_nm": {"pure": 540}}, "mean_scattering_rates_of_phonons_at_300_K_per_ns": {"1.5 THz": {"by_the_defects": 0.013, "by_their_mass_alone": 0.013, "by_their_bonds_alone": 0.0011, "in_the_pure_crystal": 2.3}, "2 THz": {"by_the_defects": 0.04, "by_their_mass_alone": 0.04, "by_their_bonds_alone": 0.0041, "in_the_pure_crystal": 4.8}, "3 THz": {"by_the_defects": 0.19, "by_their_mass_alone": 0.2, "by_their_bonds_alone": 0.033, "in_the_pure_crystal": 7.2}, "4 THz": {"by_the_defects": 0.6, "by_their_mass_alone": 0.64, "by_their_bonds_alone": 0.16, "in_the_pure_crystal": 6.8}, "6 THz": {"by_the_defects": 3.6, "by_their_mass_alone": 3.6, "by_their_bonds_alone": 1.5, "in_the_pure_crystal": 15}, "8 THz": {"by_the_defects": 21, "by_their_mass_alone": 16, "by_their_bonds_alone": 7.0, "in_the_pure_crystal": 36}}}, "lowest_resonance": "none up to 12 THz, below which over 90% of the pure crystal's heat is carried", "the_guest's_neighbours": [{"to": "4 B", "distance_Å": 1.72, "stretching_constant_eV_per_Å2": 5.8}], "P's_neighbours_in_the_pure_crystal": [{"to": "4 B", "distance_Å": 1.96, "stretching_constant_eV_per_Å2": 9.3}], "principal_stiffnesses_against_moving_that_atom_alone_eV_per_Å2": {"C": [20.7, 20.7, 20.7], "P in the pure crystal": [23.3, 23.3, 23.3]}}, "HSE06": {"mean_conductivity_at_300_K_without_free_carriers_W_per_m_K": {"pure": 513, "1e17 per cm³": 513, "1e18 per cm³": 511, "1e19 per cm³": 491, "1e20 per cm³": 379, "1e21 per cm³": 184}, "defects_per_cm3_that_lower_it_by": {"a tenth": 2.6e+19, "half": 4.1e+20}, "with_1e20_defects_per_cm3": {"fall_at_300_K_percent": 26, "added_thermal_resistivity_at_300_K_m_K_per_kW": 0.69, "conductivity_at_300_K_with_part_of_the_scattering_W_per_m_K": {"the change of mass alone": 387, "the change of the bonds alone": 449}, "other_conductivities_W_per_m_K": {"at 200 K": {"pure": 1010, "with_defects": 659}, "at 400 K": {"pure": 339, "with_defects": 270}, "at 600 K": {"pure": 202, "with_defects": 174}, "with boundaries that limit free paths to 20 nm, at 300 K": {"pure": 35.3, "with_defects": 31.3}, "with boundaries that limit free paths to 100 nm, at 300 K": {"pure": 112, "with_defects": 87.6}, "with boundaries that limit free paths to 1000 nm, at 300 K": {"pure": 305, "with_defects": 218}}, "below_which_half_of_the_heat_is_carried_by_relaxation_times_at_300_K": {"frequency_THz": {"pure": 5.9}, "free_path_nm": {"pure": 550}}, "mean_scattering_rates_of_phonons_at_300_K_per_ns": {"1.5 THz": {"by_the_defects": 0.012, "by_their_mass_alone": 0.012, "by_their_bonds_alone": 0.00087, "in_the_pure_crystal": 2.2}, "2 THz": {"by_the_defects": 0.039, "by_their_mass_alone": 0.039, "by_their_bonds_alone": 0.0037, "in_the_pure_crystal": 4.2}, "3 THz": {"by_the_defects": 0.19, "by_their_mass_alone": 0.2, "by_their_bonds_alone": 0.032, "in_the_pure_crystal": 6.2}, "4 THz": {"by_the_defects": 0.59, "by_their_mass_alone": 0.62, "by_their_bonds_alone": 0.16, "in_the_pure_crystal": 6.6}, "6 THz": {"by_the_defects": 3.8, "by_their_mass_alone": 3.5, "by_their_bonds_alone": 1.6, "in_the_pure_crystal": 12}, "8 THz": {"by_the_defects": 21, "by_their_mass_alone": 16, "by_their_bonds_alone": 7.6, "in_the_pure_crystal": 32}}}, "lowest_resonance": "none up to 12 THz, below which over 90% of the pure crystal's heat is carried", "the_guest's_neighbours": [{"to": "4 B", "distance_Å": 1.71, "stretching_constant_eV_per_Å2": 6.4}], "P's_neighbours_in_the_pure_crystal": [{"to": "4 B", "distance_Å": 1.96, "stretching_constant_eV_per_Å2": 10.1}], "principal_stiffnesses_against_moving_that_atom_alone_eV_per_Å2": {"C": [22.1, 22.1, 22.1], "P in the pure crystal": [24.1, 24.1, 24.1]}}, "PBEsol": {"mean_conductivity_at_300_K_without_free_carriers_W_per_m_K": {"pure": 475, "1e17 per cm³": 475, "1e18 per cm³": 473, "1e19 per cm³": 456, "1e20 per cm³": 355, "1e21 per cm³": 172}, "defects_per_cm3_that_lower_it_by": {"a tenth": 2.8e+19, "half": 4.2e+20}, "with_1e20_defects_per_cm3": {"fall_at_300_K_percent": 25, "added_thermal_resistivity_at_300_K_m_K_per_kW": 0.72, "conductivity_at_300_K_with_part_of_the_scattering_W_per_m_K": {"the change of mass alone": 363, "the change of the bonds alone": 419}, "other_conductivities_W_per_m_K": {"at 200 K": {"pure": 938, "with_defects": 616}, "at 400 K": {"pure": 314, "with_defects": 252}, "at 600 K": {"pure": 187, "with_defects": 162}, "with boundaries that limit free paths to 20 nm, at 300 K": {"pure": 33.5, "with_defects": 29.8}, "with boundaries that limit free paths to 100 nm, at 300 K": {"pure": 104, "with_defects": 81.9}, "with boundaries that limit free paths to 1000 nm, at 300 K": {"pure": 280, "with_defects": 203}}, "below_which_half_of_the_heat_is_carried_by_relaxation_times_at_300_K": {"frequency_THz": {"pure": 5.5}, "free_path_nm": {"pure": 600}}, "mean_scattering_rates_of_phonons_at_300_K_per_ns": {"1.5 THz": {"by_the_defects": 0.014, "by_their_mass_alone": 0.014, "by_their_bonds_alone": 0.001, "in_the_pure_crystal": 2.5}, "2 THz": {"by_the_defects": 0.044, "by_their_mass_alone": 0.044, "by_their_bonds_alone": 0.0044, "in_the_pure_crystal": 4.5}, "3 THz": {"by_the_defects": 0.22, "by_their_mass_alone": 0.22, "by_their_bonds_alone": 0.04, "in_the_pure_crystal": 5.9}, "4 THz": {"by_the_defects": 0.71, "by_their_mass_alone": 0.72, "by_their_bonds_alone": 0.2, "in_the_pure_crystal": 6.4}, "6 THz": {"by_the_defects": 5.3, "by_their_mass_alone": 4.4, "by_their_bonds_alone": 2.1, "in_the_pure_crystal": 13}, "8 THz": {"by_the_defects": 26, "by_their_mass_alone": 18, "by_their_bonds_alone": 9.5, "in_the_pure_crystal": 41}}}, "lowest_resonance": "none up to 12 THz, below which over 90% of the pure crystal's heat is carried", "the_guest's_neighbours": [{"to": "4 B", "distance_Å": 1.71, "stretching_constant_eV_per_Å2": 6.3}], "P's_neighbours_in_the_pure_crystal": [{"to": "4 B", "distance_Å": 1.96, "stretching_constant_eV_per_Å2": 9.5}], "principal_stiffnesses_against_moving_that_atom_alone_eV_per_Å2": {"C": [20.7, 20.7, 20.7], "P in the pure crystal": [22.4, 22.4, 22.4]}}}, "agreement": "At 300 K, 1e20 of these defects per cm³ lower the mean conductivity by 23% in r²SCAN, 26% in HSE06 and 25% in PBEsol. So the methods agree closely on the added resistivity, whose largest value is 1.05 times the smallest. Beside that of the P that it replaces, the guest's mean stiffness is 11% lower in r²SCAN, 8% lower in HSE06 and 8% lower in PBEsol. In every method the change of mass alone scatters more than that of the bonds. None of them has a resonance in the range that was searched.", "structure": {"host": {"cell_in_Å": {"r²SCAN": {"a": 4.532}, "HSE06": {"a": 4.516}, "PBEsol": {"a": 4.521}}, "sites_in_r²SCAN": [["B", "4a", 0.0, 0.0, 0.0], ["P", "4c", 0.25, 0.25, 0.25]], "starting_structure": "a measured one from the Crystallography Open Database"}, "the_guest's_place_in_r²SCAN_as_fractions_of_the_cell": [0.25, 0.25, 0.25], "nearby_atoms_in_r²SCAN_in_Å_from_the_guest_with_x_along_a_and_y_in_the_plane_of_a_and_b": [["C", 0.0, 0.0, 0.0], ["B", -0.99, -0.99, -0.99], ["B", 0.99, 0.99, -0.99], ["B", 0.99, -0.99, 0.99], ["B", -0.99, 0.99, 0.99], ["P", -2.22, -2.22, 0.0], ["P", 0.0, -2.22, 2.22], ["P", -2.22, 0.0, 2.22], ["P", 2.23, 2.23, 0.0], ["P", -2.22, 0.0, -2.23], ["P", 0.0, 2.23, -2.23], ["P", 2.23, 0.0, 2.22], ["P", 2.23, -2.22, 0.0], ["P", 0.0, -2.22, -2.23], ["P", 2.23, 0.0, -2.23], ["P", -2.22, 2.23, 0.0], ["P", 0.0, 2.23, 2.22]]}, "notes": {"on all the methods": ["These values are for this defect alone, spread at random, with no clusters or precipitates. The higher concentrations may be far more than the crystal can dissolve.", "A charged defect comes with free carriers or with other defects that balance its charge, and their own scattering is left out, as is any heat that carriers conduct. For a shallow dopant, the free carriers can scatter more than the dopant does.", "Spin–orbit coupling is left out.", "In r²SCAN, the added resistivity at 1e20 per cm³ changes by 0.11% without the finest mesh of wavevectors, by relaxation times, and by 2.9% if the second neighbours' own force constants come from the strain alone.", "In the small supercell, one k-point leaves a force of up to 0.11 eV/Å in r²SCAN on the structure that was relaxed with several. So the defect feels its periodic images strongly there, and the other methods' differences from r²SCAN are less sure.", "The pure crystal's own force constants and scattering rates were calculated once beforehand, in 77 core-hours, which the runs below leave out.", "VASP prints its BRMIX warning once in a charged cell's first, rough run, since that starts from neutral atoms' density. That one is harmless."]}, "run_times": ["r²SCAN relaxation in VASP (64 atoms): 249 s on 32 vCPUs (AMD EPYC).", "r²SCAN relaxation in VASP, 2 runs (64 to 216 atoms): 35 to 666 s each on 16 vCPUs (AMD EPYC).", "r²SCAN force constants in VASP, 3 runs (64 to 216 atoms): 356 to 1,126 s each on 16 vCPUs (AMD EPYC).", "the change in the force constants, and the supercell's stability, 4 runs: 2 s each on 4 vCPUs (AMD EPYC).", "the T-matrix, and the Boltzmann equation in phono3py, 3 runs: 284 to 300 s each on 16 vCPUs (Intel Xeon).", "the scattering's phase shifts, for any resonances, 3 runs: 83 to 89 s each on 16 vCPUs (AMD EPYC).", "HSE06 relaxation in VASP (64 atoms): 179 s on 16 vCPUs (AMD EPYC).", "HSE06 force constants in VASP (64 atoms): 456 s on 16 vCPUs (AMD EPYC).", "PBEsol relaxation in VASP (64 atoms): 45 s on 16 vCPUs (AMD EPYC).", "PBEsol force constants in VASP (64 atoms): 92 s on 16 vCPUs (AMD EPYC)."]}